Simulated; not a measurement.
{"property": "core-level binding energies and their shifts (XPS)", "surface": "bare Cu(111)", "species": "O (oxygen atom), adsorbed whole. It is bonded to 3 Cu of the surface, in a hollow with no atom of the next layer beneath it.", "structure_from": "r²SCAN+rVV10 in our DFT code relaxed it, after a search with a learned potential. It's the lowest structure found in which the adsorbate stays whole, and its reactions, which may lead lower, weren't searched for. In that functional it lies at -4.73 eV from the clean slab and the free adsorbate.", "series": ["Core levels after adsorption of single atoms on bare Cu(111), changing the element", "Core levels after adsorption of OHx on bare Cu(111), changing the number of H", "Core levels after adsorption of O on the close-packed faces of bare metals, changing the metal", "Core levels after adsorption of O on bare Cu, changing the face", "Core levels after adsorption of O on the metals, nitrides and oxides that meet in selective deposition, changing the surface"], "slab": "The slab was cut from the bulk crystal, with 4 atomic layers. The lowest 2 are held at the bulk's places. Here its cell has 64 Cu and O in all, on 0.88 nm², which makes 1.14 of the added species per nm².", "definition": "A binding energy is the energy that takes one electron out of that atom's core shell, with the other electrons relaxed and the nuclei held, as in the main line of an X-ray photoelectron spectrum (XPS). It counts from the Fermi level. For a shift from a gas, the clean face's work function is added. A shift is this line less the other, so that a positive one is a higher binding energy. Its initial-state part is the change in the depth of the shell's Kohn–Sham level without a hole, and its final-state part is the rest, which is negative where the hole is better screened. Satellites, multiplets and vibrations are left out.", "method": "Plane-wave PAW DFT in VASP 6.6.1, in r²SCAN, RPBE and PBEsol, all on that one structure, with a cutoff of 450 eV, real-space projectors, Gaussian smearing of 0.15 eV, a shifted 4×4 mesh, and the Coulomb kernel cut off across the vacuum. The PAW files are Cu and O. Each energy is the difference of two self-consistent total energies, with and without the hole (ΔSCF). The hole is spherical and has no spin, and the rest of the core is frozen. The runs have no spin. The electron goes to the Fermi level. Our own classical correction, for a charge and its mirror image with the calculated dipole, takes out the repulsion of the hole's periodic images. Charges are Bader's, from critic2, and count the hole's own. They're only a rough guide to a shift, since a hole makes its atom's basin swell, and the border between two atoms of one element moves easily. So a species' gain of Bader electrons overstates what the hole draws from the slab, most of all where its atom is bonded to the surface. A bond here is a distance within about 0.4 Å of the sum of two covalent radii.", "scale": "The calculation gives only differences, so each functional is made to match one measured line of each element, which no shift depends on: O 1s at 539.9 eV in H2O gas (as given by Ozaki et al., 2016); Cu 2p3/2 at 932.7 eV from the Fermi level in copper (as given by the X-Ray Data Booklet).", "known_errors": "Our lab check was on faces of metals, clean and with atoms or small molecules. r²SCAN missed 19 measured shifts of the substrate's own top atoms by 0.07 eV on average, or 20% of their mean size (RPBE by 0.06 eV and PBEsol by 0.06 eV), and by 0.1 at most, and had the right sign in 15 of the 15 of 0.2 eV or more. It missed 34 binding energies by 0.20 eV on average, or 0.05% (RPBE by 0.26 eV and PBEsol by 0.27 eV), and by 0.7 at most. In a change of those from one species or surface to another it missed by 0.29 eV, or 23% of the changes' mean size. That met our own marks. On the molecules by which we chose the PAW files, r²SCAN's shifts differed on average from those of all-electron PySCF, whose whole core relaxes, by 0.03 eV for O (2%; 8 molecules; 0.05 eV in the final-state part alone) and 0.09 eV for Cu (16%; 3 molecules; 0.10 eV in the final-state part alone). In tests on Al, Cu or Ru, a line moved by 0.02 eV on average and 0.07 at most with the holes twice as far apart, at the same coverage (6 holes, in PBEsol); by 0.01 eV on average and 0.02 at most with a finer k-mesh (6 holes, in PBEsol); by 0.04 eV on average and 0.14 at most with a cutoff of 600 eV and exact projectors (6 holes, in r²SCAN). At the top of a tall species the holes' distance moved one by 0.11 eV. No thicker slab of a metal was tested. No shift of a surface species from a free molecule was checked against measurements, and such a one also has the error of the face's vacuum level. The lines are for this coverage, and include the field of the species in the other cells. In three PBEsol tests outside metals, a quarter of the coverage moved a line by 0.14 to 0.37 eV, or 14 to 27% of the species' change to the vacuum level. A line also depends on its structure: bonds 0.02 Å shorter moved one molecule's Hf 4f by 0.22 eV.", "substrate": {"about": "Its own lines are of a hole in a supercell of 64 atoms of the bulk crystal, at the slab's calculated lattice. The scales' crystals have lattices of their own, so even a pure metal's line can differ a little from the one that sets its scale.", "binding_energy_eV": {"Cu 2p3/2": {"r²SCAN": 932.8, "RPBE": 932.81, "PBEsol": 932.81}}, "clean_face's_work_function_eV": {"r²SCAN": 4.85, "RPBE": 4.61, "PBEsol": 4.92}, "work_function_with_the_species_in_r²SCAN_eV": 5.1}, "lines": [{"line": "O 1s", "atom": "O1", "which_is": "O, bonded to 3 Cu of the surface", "atoms_like_it_with_itself": 1, "bond_lengths_ang": {"surface Cu": [1.87, 1.87, 1.87]}, "height_over_the_clean_face's_outermost_heavy_atom_ang": 1.2, "binding_energy_eV": {"r²SCAN": 528.68, "RPBE": 528.82, "PBEsol": 529.04}, "shifts": [{"from": "free H2O's O bonded to 2 H", "eV": {"r²SCAN": -6.37, "RPBE": -6.47, "PBEsol": -5.94}, "initial-state_part_in_r²SCAN_eV": 0.16, "final-state_part_in_r²SCAN_eV": -6.53}], "in_r²SCAN": {"bader_charge_without_and_with_the_hole_e": [-0.97, -0.72], "species'_gain_of_bader_electrons_with_the_hole": 0.76, "correction_for_the_hole's_images_already_included_eV": 0.0}}, {"line": "Cu 2p3/2", "atom": "Cu2", "which_is": "surface Cu bonded to 9 Cu, and to O of the species", "atoms_like_it_with_itself": 3, "bond_lengths_ang": {"Cu": "2.47 to 2.66", "species O": [1.87]}, "height_over_the_clean_face's_outermost_heavy_atom_ang": 0.1, "binding_energy_eV": {"r²SCAN": 932.39, "RPBE": 932.42, "PBEsol": 932.43}, "shifts": [{"from": "the substrate's own line", "eV": {"r²SCAN": -0.41, "RPBE": -0.39, "PBEsol": -0.38}, "initial-state_part_in_r²SCAN_eV": -0.12, "final-state_part_in_r²SCAN_eV": -0.29}], "in_r²SCAN": {"bader_charge_without_and_with_the_hole_e": [0.25, 0.72], "correction_for_the_hole's_images_already_included_eV": 0.0}}], "agreement_of_the_functionals": {"shifts_whose_sign_they_agree_on": 2, "shifts_whose_sign_they_disagree_on": 0, "their_mean_span": "0.28 eV, or 8% of the shifts' mean size"}, "clean_face's_top_atoms'_binding_energies_in_r²SCAN_eV": ["Cu bonded to 9 Cu, 0.0 Å deep: 932.48", "Cu bonded to 12 Cu, 2.0 Å deep: 932.77"], "structure": {"about": "In Å, with z along the outward normal. The atoms with lines are numbered, and the rest of the species and the slab's nearest atoms follow.", "cell_ang": [[10.07, 0.0, 0.0], [-5.035, 8.721, 0.0], [0.0, 0.0, 18.0]], "atoms": ["O1 0.00 0.00 0.00", "Cu2 1.31 0.78 -1.08", "Cu -1.33 0.77 -1.07", "Cu -0.02 -1.53 -1.08", "Cu 3.78 0.74 -1.17", "Cu 2.52 2.93 -1.18", "Cu 2.50 1.45 -3.17", "Cu -0.01 2.96 -1.18", "Cu 0.00 1.45 -3.17", "Cu 2.54 -1.47 -1.19", "Cu 1.25 -0.72 -3.18", "Cu -2.57 -1.47 -1.18", "Cu -1.25 -0.72 -3.17", "Cu 1.26 3.63 -3.19", "Cu 3.77 -0.72 -3.20"]}, "run_times": ["the ground state of a slab in VASP, in PBEsol and then RPBE and then r²SCAN (65 atoms): 1,214 s on 16 vCPUs (AMD EPYC).", "a core hole of a slab in VASP, in PBEsol and then RPBE and then r²SCAN, 2 runs (65 atoms): 1,170 to 1,439 s each on 16 vCPUs (AMD EPYC, Intel Xeon)."]}